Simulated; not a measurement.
{"formula": "Sc4GaC2As", "space_group": "P-6m2", "property": "plasma frequency and Fermi velocity", "method": {"name": "r²SCAN", "program": "The DFT code and BoltzTraP2 26.3.1", "known_error": "In our tests on 28 metals, its plasma frequencies missed the measured ones by 13% in the median and were mostly too high, most of all in the magnets Fe and FeSn, at 1.7 and 2.6 times the measured."}, "notes": ["BoltzTraP2 interpolated the bands from 1897 irreducible k-points. The sums over the Fermi surface are at 300 K, without spin–orbit coupling. The plasma frequency is Drude's, unscreened. All electrons are taken to have one mean free path λ, which isn't calculated. Correlations that make electrons heavier are left out."], "caution": "Some of these results are doubtful; see the notes after them.", "values": {"plasma_frequency_eV": 4.65, "rms_fermi_velocity_1e5_m_per_s": 8.22, "resistivity_times_mean_free_path_1e-16_ohm_m2": 20.4, "lowest_plasma_frequency_eV": 0.18, "highest_plasma_frequency_eV": 5.69, "resistivity_times_mean_free_path_along_best_axis_1e-16_ohm_m2": 13.6, "resistivity_times_mean_free_path_along_worst_axis_1e-16_ohm_m2": null}, "structure": {"cell": {"a": 3.337, "c": 13.903}, "sites": [["Sc", "2g", 0, 0, 0.3492], ["Sc", "2h", "1/3", "2/3", 0.1718], ["Ga", "1a", 0, 0, 0], ["C", "2i", "2/3", "1/3", 0.2614], ["As", "1d", "1/3", "2/3", 0.5]], "relaxed_in": "r²SCAN", "starting_structure": "a calculated one from the Open Quantum Materials Database"}, "ground_state": {"method": "r²SCAN", "program": "dft", "energy_above_hull_meV_per_atom": 105, "magnetic_order": "none"}, "notes_on_the_results": {"notes": ["The plasma frequency is 5.69 eV in the ab plane and 0.18 along c, with a root mean square of 4.65. On their own k-mesh, these sums have 0.21 states per eV and atom at the Fermi level.", "The resistivity times λ is 13.6 × 10⁻¹⁶ Ω m² in the ab plane and 11000 along c, with a harmonic mean of 20.4. A product of over 999 isn't given as a value, since it is only rough, and the k-mesh's noise can make it far too low.", "A plasma frequency under 0.2 eV may be mostly the k-mesh's noise."]}, "run_times": {"this_property": ["r²SCAN single point with band energies, 2 runs (8 atoms, 432 k-points): 14 s (bands at 132 k-points) and 26 s (bands at 72 k-points) on 4 vCPUs.", "r²SCAN single point with band energies, 7 runs (8 atoms, 432 k-points): from 12 s (bands at 300 k-points) to 29 s (bands at 1,897 k-points) on 16 vCPUs (AMD EPYC), summing to 2.0 min.", "BoltzTraP2, band interpolation and Boltzmann transport, 5 runs (8 atoms, 6 bands): from 7 s (72 irreducible k-points) to 45 s (1,897 irreducible k-points) on 4 vCPUs (AMD EPYC), summing to 83 s.", "Together these used 40 vCPU-minutes."]}}